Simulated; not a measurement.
{"series": "Capture at the levels of Li_Ga–Mn_Ga in wurtzite GaN", "what_changes": "the charge", "about": "These values are gathered from the members' own records, and the series may have further members that aren't given here. A pair of members is compared in the methods that have both. The methods disagree on it if two put it in opposite orders, each by more than any stated margin, and it's otherwise too close to tell if one is within that margin. Signs are counted likewise. A percentage is null where the mean size is within the margin. Agreement between methods doesn't show that they're right.", "quantities": [{"quantity": "the level above the valence band, in eV", "methods_and_checks": ["DFT, in supercells of 120 to 224 sites, with the screened hybrid HSE06, r²SCAN with 1/ε∞ of exact exchange (DD-r²SCAN), the middle-range hybrid HISS and plain r²SCAN. Each has its own band edges and its own curves, along the line between the two charges' minima. A small v is a vacancy. HSE06's levels passed their lab check, missing 55 measured ones, mostly in Si, Ge and GaN, by 0.13 eV on average (10% of the gap), while HISS's and r²SCAN's failed it. HSE06's differences within a host missed by 0.14 eV, nearly their own mean size, its only three in oxides were about 0.4 eV too shallow, and no gate oxide or silicon nitride was checked."], "members": [{"member": "(+1/0)", "note": "Its own record has further notes. It's outside the gap in r²SCAN.", "HSE06": 0.43, "DD-r²SCAN": 0.72, "HISS": 0.85, "r²SCAN": -0.01}, {"member": "(0/-1)", "HSE06": 1.25, "DD-r²SCAN": 1.4, "HISS": 1.23, "r²SCAN": 1.19}, {"member": "(-1/-2)", "HSE06": 1.83, "DD-r²SCAN": 1.95, "HISS": 1.83, "r²SCAN": 1.7}, {"member": "(-2/-3)", "note": "Its own record has further notes. It's outside the gap in r²SCAN.", "HSE06": 2.92, "DD-r²SCAN": 3.08, "HISS": 3.05, "r²SCAN": 2.69}], "agreement": {"margin": 0.03, "all methods": {"on_each_member's_sign": {"agree": 3, "disagree": 0}, "on_each_pair's_order": {"agree": 6, "disagree": 0}}, "DD-r²SCAN against HSE06": {"on_each_member's_sign": {"agree": 4, "disagree": 0}, "on_each_pair's_order": {"agree": 6, "disagree": 0}, "mean_difference": 0.18, "mean_absolute_difference_as_percent_of_the_mean_size": 11.2, "mean_absolute_difference_in_changes_between_members_as_percent_of_their_mean_size": 6.5}, "HISS against HSE06": {"on_each_member's_sign": {"agree": 4, "disagree": 0}, "on_each_pair's_order": {"agree": 6, "disagree": 0}, "mean_difference": 0.132, "mean_absolute_difference_as_percent_of_the_mean_size": 8.9, "mean_absolute_difference_in_changes_between_members_as_percent_of_their_mean_size": 18.0}, "r²SCAN against HSE06": {"on_each_member's_sign": {"agree": 3, "disagree": 0}, "on_each_pair's_order": {"agree": 6, "disagree": 0}, "mean_difference": -0.215, "mean_absolute_difference_as_percent_of_the_mean_size": 13.4, "mean_absolute_difference_in_changes_between_members_as_percent_of_their_mean_size": 15.4}}}, {"quantity": "the mean of the two charges' relaxation energies, in eV", "methods_and_checks": ["DFT, in supercells of 120 to 224 sites, with the screened hybrid HSE06, r²SCAN with 1/ε∞ of exact exchange (DD-r²SCAN), the middle-range hybrid HISS and plain r²SCAN. Each has its own band edges and its own curves, along the line between the two charges' minima. A small v is a vacancy. These missed their lab check: 20 in HSE06, mostly in GaN, were too large by 0.17 eV on average (53% of their mean), as an offset and not a factor, though changes within a host were good to 28%."], "members": [{"member": "(+1/0)", "note": "Its own record has further notes. HSE06's, DD-r²SCAN's and r²SCAN's rest on an extended curve.", "HSE06": 0.73, "DD-r²SCAN": 0.79, "HISS": 0.9, "r²SCAN": 0.46}, {"member": "(0/-1)", "HSE06": 0.71, "HISS": 0.75, "r²SCAN": 0.62}, {"member": "(-1/-2)", "HSE06": 0.69, "DD-r²SCAN": 0.68, "HISS": 0.74, "r²SCAN": 0.61}, {"member": "(-2/-3)", "note": "Its own record has further notes.", "HSE06": 0.73, "DD-r²SCAN": 0.72, "HISS": 0.77, "r²SCAN": 0.64}]}, {"quantity": "the classical barrier to capturing an electron, in eV, where the level is in the gap and the curves give one under 2.5", "methods_and_checks": ["DFT, in supercells of 120 to 224 sites, with the screened hybrid HSE06, r²SCAN with 1/ε∞ of exact exchange (DD-r²SCAN), the middle-range hybrid HISS and plain r²SCAN. Each has its own band edges and its own curves, along the line between the two charges' minima. A small v is a vacancy. These missed their lab check: half of 16 in HSE06 were 0.12 to 2.3 eV where the measured activation energy is under 0.09, so a high one doesn't show that the real capture is slow."], "members": [{"member": "(+1/0)", "note": "Its own record has further notes. HSE06's, DD-r²SCAN's and HISS's rest on an extended curve."}, {"member": "(0/-1)", "note": "HSE06's, DD-r²SCAN's and HISS's rest on an extended curve."}, {"member": "(-1/-2)", "r²SCAN": 0.0}, {"member": "(-2/-3)", "note": "Its own record has further notes.", "HSE06": 0.07, "DD-r²SCAN": 0.01, "HISS": 0.01}]}, {"quantity": "the classical barrier to capturing a hole, in eV, where the level is in the gap and the curves give one under 2.5", "methods_and_checks": ["DFT, in supercells of 120 to 224 sites, with the screened hybrid HSE06, r²SCAN with 1/ε∞ of exact exchange (DD-r²SCAN), the middle-range hybrid HISS and plain r²SCAN. Each has its own band edges and its own curves, along the line between the two charges' minima. A small v is a vacancy. These missed their lab check: half of 16 in HSE06 were 0.12 to 2.3 eV where the measured activation energy is under 0.09, so a high one doesn't show that the real capture is slow."], "members": [{"member": "(+1/0)", "note": "Its own record has further notes. HSE06's and DD-r²SCAN's rest on an extended curve.", "HSE06": 0.02, "DD-r²SCAN": 0.0, "HISS": 0.0}, {"member": "(0/-1)", "note": "DD-r²SCAN's rests on an extended curve."}, {"member": "(-1/-2)", "note": "HSE06's, DD-r²SCAN's, HISS's and r²SCAN's rest on an extended curve."}, {"member": "(-2/-3)", "note": "Its own record has further notes. HSE06's is over 2.5."}]}]}